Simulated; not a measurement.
{"formula": "Mg3In2S6", "space_group": "P3m1", "property": "band gap", "method": {"name": "HSE06, without phonons or spin–orbit coupling, but for the values that name the coupling", "program": "dft", "known_error": "In our tests on 150 semiconductors to which it gave 1 to 4 eV, HSE06 missed the measured gap by 0.3 eV on average, and was up to about 1 eV too narrow in ionic ones."}, "notes": ["HSE06's band edges were sought on its k-mesh, at points where the ground state's bands lie at or near their edges, and where its own levels pointed to a narrower gap. So a place that symmetry doesn't fix is usually taken from those bands, and is only rough.", "Coordinates of k are in the reciprocal axes of the conventional cell."], "structure": {"cell": {"a": 4.072, "c": 17.593}, "sites": [["Mg", "1a", 0, 0, 0], ["Mg", "1a", 0, 0, 0.3952], ["Mg", "1b", "1/3", "2/3", 0.5726], ["In", "1b", "1/3", "2/3", 0.1909], ["In", "1c", "2/3", "1/3", 0.7864], ["S", "1a", 0, 0, 0.2218], ["S", "1a", 0, 0, 0.5363], ["S", "1a", 0, 0, 0.8636], ["S", "1b", "1/3", "2/3", 0.0452], ["S", "1b", "1/3", "2/3", 0.3572], ["S", "1b", "1/3", "2/3", 0.7146]], "relaxed_in": "r²SCAN+rVV10", "starting_structure": "a calculated one from the Alexandria database"}, "values": {"band_gap_eV": 2.15, "gap_type": "indirect", "valence_top_at": "near k = (0.13, 0.13, 0.49)", "conduction_bottom_at": "Γ", "least_direct_gap_eV": 2.35, "least_direct_gap_at": "Γ", "band_gap_with_spin_orbit_eV": 2.15}, "ground_state": {"method": "r²SCAN+rVV10", "program": "dft", "energy_above_hull_meV_per_atom": 106, "band_gap_eV": 1.66, "magnetic_order": "none"}, "notes_on_the_results": {"notes": ["Spin–orbit coupling doesn't change the gap in r²SCAN on this structure, and so is taken not to change HSE06's."]}, "run_times": {"this_property": ["HSE06 single point with band energies (11 atoms, 36 k-points, bands at 5 k-points): 23 s on 16 vCPUs (AMD EPYC).", "r²SCAN single point, 2 runs (11 atoms): 6 s (36 k-points) and 13 s (225 k-points) on 4 vCPUs (AMD EPYC).", "r²SCAN single point with band energies, 4 runs (11 atoms, 36 k-points): from 10 s (bands at 21 k-points) to 16 s (bands at 45 k-points) on 4 vCPUs (AMD EPYC), summing to 53 s.", "r²SCAN+SOC single point with band energies (11 atoms, 36 k-points, with a search for the band edges over many further k-points): 21 s on 16 vCPUs (AMD EPYC).", "Together these used 17 vCPU-minutes.", "Of these, the runs added for a study of the band edges with spin–orbit coupling (methods run: r²SCAN, r²SCAN+SOC) used 10 vCPU-minutes.", "A calculation may also rest on runs that weren't added for it."]}}